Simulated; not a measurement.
{"film": "amorphous In–Ga–Zn oxide (In:Ga:Zn = 1:1:2)", "defect": "one H in an oxygen vacancy", "method": "Plane-wave PAW DFT in VASP 6.6.1, with the potentials In_d, Ga_d_GW, Zn, O and H, at 450 eV, in a periodic amorphous cell of about 72 metal atoms, made self-consistent at the one k-point (¼, ¼, ¼). Each run begins with a rough one in PBEsol, which in a charged cell gives a BRMIX warning, as it starts from neutral atoms. Every run is a single point at a structure that r²SCAN relaxed in our DFT code, in a cell that a learned potential had quenched. A defect's structure is a minimum from a search about one site. It needn't be the lowest there, nor its charge the stable one. The cell has one defect for about 100 O, and a uniform background cancels any charge. Its O are matched to the perfect film's by the least movement, which also names any vacant site, and a distance from the defect is from the nearest of that site and its H. r²SCAN and LAK are meta-GGAs, and HSE06 is a screened hybrid. A quadrupole coupling, as NMR sees it, is C_Q = eQV_zz/h, where V_zz is the largest principal value in size of the electric field gradient at the nucleus, with the atoms at rest and no spin. η is that tensor's asymmetry, from 0 to 1, and near 1 the sign of C_Q means little. Q is 2.85783 for ²H, −25.58 for ¹⁷O, 772 for ¹¹⁵In, 107 for ⁷¹Ga and 122 for ⁶⁷Zn, in mb (Pyykkö, Mol. Phys. 116, 1328, 2018), the last good to 8%. The cores are frozen, so their polarisation is left out. The atoms described are any H, any hydroxyl's O, the nearest metal to any H on metal and, where electrons are trapped, the nearby metal or pair of metals whose spheres gain most s electrons in r²SCAN. Beside an H, those must also match the metals that hold the electrons in our DFT code. If that leaves no O or no metal, the most changed one is added, which is that within 4 Å whose 1s level the defect moves most, up or down. In, Ga and Zn count as bonded to O within 2.65, 2.35 and 2.5 Å, and to H within 2.45, 2.2 and 2.25, and H to O within 1.3.", "film's_making": "The film is modelled by 8 cubic, periodic and stoichiometric cells of 162 atoms, with no surface and no hydrogen of their own. A learned potential cooled each from a melt, at 30 K/ps from 1,900 to 700 K, at no pressure. Most compositions were cooled more slowly, but those like this one then tend to crystallise. r²SCAN relaxed the cells to zero pressure, though a cube keeps a shear stress of about 1 GPa, and aged them: it put a vacancy (neutral, and +2) or a proton at each O, or a hydride beside each metal atom, relaxed, undid that and relaxed again, and kept any form that was over 0.04 eV lower with no O–O or metal–metal bond. A wider search can still find lower ones. A sputtered or ALD film isn't made so, and its structure may differ.", "known_errors": "Against PySCF's r²SCAN with all electrons in 11 small molecules, the gradients at In, Ga and Zn were on average 10 to 12% too small with the usual potentials, and 2 to 4% with semicore ones, which free the next s and p shells. With either they were about 4% too small at O, and 3% too large at H. In four cells of amorphous InGaZnO₄, semicore potentials raised In's by 10%, Ga's by 9% and Zn's by 4%. No value here is corrected for that. In five defects' cells with the usual potentials, a cutoff of 600 eV or four k-points moved an element's in r²SCAN by under 1% on average. No larger cell was tried, and no second code has repeated a film.", "lab_check": "Against seven measured couplings of Zn, Ga and O in crystalline oxides and hydroxides, r²SCAN's median miss was 20%, which misses our bar of 15%, LAK's 20% and HSE06's 18%. r²SCAN's were 20 to 26% too small at three Ga, 43% at the one Zn, and up to 17% too large at three O. With semicore potentials, which we tried afterwards, its median miss was 18%. We found none at In or H, or in a film.", "series": "Quadrupole couplings: single H atoms in oxygen vacancies in amorphous In–Ga–Zn oxide (In:Ga:Zn = 1:1:2)", "cell": {"name": "cell 4, site 107", "atoms_with_no_defect": "In18 Ga18 Zn36 O90", "side_Å": 12.73, "film's_density_g/cm³": 5.67}, "charge": "−1", "hydrogen_is": "H on metal", "metals_about_the_vacant_site_in_the_perfect_film": "InZn2", "atoms_within_4_Å_of_the_defect_or_described_below,_by_their_numbers_in_this_cell,_xyz_in_Å": "the vacant site: 0.22 0.46 -0.42; H 161: 0.00 0.00 0.00; Zn 43: 1.04 -1.22 -0.41; Zn 62: -1.05 -0.69 1.10; O 142: 2.37 0.62 -1.82; Zn 55: 2.50 2.17 -0.67; O 86: 2.29 -1.23 1.24; In 11: -1.97 0.99 -2.27; O 111: -0.07 -2.63 -1.35; O 105: -0.28 -2.12 2.15; O 153: -2.38 0.53 1.82; O 110: -0.14 1.79 -3.16; O 92: -2.59 -1.77 0.33; O 116: 0.15 1.26 2.90; Zn 52: 1.37 0.55 -3.49; O 90: 2.75 1.90 1.31; In 12: -0.31 3.64 -1.86; O 73: 2.60 -2.10 -1.30; Ga 26: -1.54 1.97 2.58; In 14: -3.61 0.28 -0.04; Ga 24: 1.52 -2.10 2.67; O 98: -2.21 3.08 -1.67; Zn 64: -1.95 -3.18 -0.81; O 126: 1.68 3.92 -1.24; Ga 31: 3.70 -0.65 -1.87", "about_this_form": ["In r²SCAN this form's highest filled level lies over the conduction edge or within 0.3 eV of it, so in a larger cell the band may take its electrons.", "Its H is bonded as at charge +1, and metals nearby trap the two further electrons. Except in Ga-rich films with no In, such forms nearly always lie over their site's form at +1 in HSE06, even with the Fermi level at the conduction edge.", "The film doesn't go back once this defect is undone, so its changes include a lasting rearrangement."], "nuclei": [{"nucleus": "²H of atom 161", "is": "an H on metal", "neighbours_(and_how_many_O_each_metal_has)": "Zn at 1.65 Å (3 O), Zn at 1.67 Å (3 O); nearest O at 2.88 and 2.96 Å", "C_Q_MHz": {"r²SCAN": -0.046, "LAK": -0.047, "HSE06": -0.048}, "η": {"r²SCAN": 0.97, "LAK": 0.97, "HSE06": 0.96}}, {"nucleus": "¹⁷O of atom 142", "is": "the most changed O within 4 Å", "neighbours_(and_how_many_O_each_metal_has)": "Ga at 1.84 Å (4 O), Zn at 1.94 Å (4 O), Zn at 1.94 Å (4 O)", "from_the_defect_Å": 2.58, "in_the_perfect_film": "Ga at 1.80 Å (4 O), Zn at 1.91 Å (4 O), Zn at 1.95 Å (4 O)", "moved_from_there_Å": 0.34, "in_the_perfect_film_in_r²SCAN": {"C_Q_MHz": 5.01, "η": 0.3}, "C_Q_MHz": {"r²SCAN": 4.26, "LAK": 3.99, "HSE06": 4.41}, "η": {"r²SCAN": 0.52, "LAK": 0.55, "HSE06": 0.52}}, {"nucleus": "⁶⁷Zn of atom 43", "is": "the nearest metal to an H on metal", "neighbours": "O at 2.01, 2.03 and 2.07 Å; H at 1.65 Å; nearest metal Zn at 2.63 Å", "from_the_defect_Å": 1.65, "in_the_perfect_film": "O at 1.92, 2.00, 2.03 and 2.09 Å; nearest metal Zn at 2.77 Å", "moved_from_there_Å": 0.25, "in_the_perfect_film_in_r²SCAN": {"C_Q_MHz": 32.1, "η": 0.7}, "C_Q_MHz": {"r²SCAN": 37.3, "LAK": 37.9, "HSE06": 37.8}, "η": {"r²SCAN": 0.46, "LAK": 0.46, "HSE06": 0.49}}, {"nucleus": "¹¹⁵In of atom 11", "is": "a metal with a share of the trapped electrons", "neighbours": "O at 2.19, 2.19, 2.19 and 2.37 Å; nearest metal In at 2.86 Å", "from_the_defect_Å": 2.92, "in_the_perfect_film": "O at 2.08, 2.08, 2.11, 2.19 and 2.31 Å; nearest metal Zn at 3.08 Å", "moved_from_there_Å": 0.91, "s_electrons_gained_in_r²SCAN": 0.17, "in_the_perfect_film_in_r²SCAN": {"C_Q_MHz": 179, "η": 0.83}, "C_Q_MHz": {"r²SCAN": 320, "LAK": 323, "HSE06": 337}, "η": {"r²SCAN": 0.34, "LAK": 0.43, "HSE06": 0.38}}, {"nucleus": "¹¹⁵In of atom 14", "is": "a metal with a share of the trapped electrons", "neighbours": "O at 2.11, 2.23, 2.24, 2.32 and 2.32 Å; nearest metal In at 2.86 Å", "from_the_defect_Å": 3.62, "in_the_perfect_film": "O at 2.08, 2.12, 2.12, 2.19 and 2.27 Å; nearest metal Zn at 3.09 Å", "moved_from_there_Å": 0.42, "s_electrons_gained_in_r²SCAN": 0.07, "in_the_perfect_film_in_r²SCAN": {"C_Q_MHz": -117, "η": 0.15}, "C_Q_MHz": {"r²SCAN": 135, "LAK": 142, "HSE06": 146}, "η": {"r²SCAN": 0.39, "LAK": 0.46, "HSE06": 0.39}}], "other_atoms_within_4_Å": {"columns": "the atom (and its neighbours), its distance from the defect in Å, C_Q in MHz in the perfect film in r²SCAN, the same here in r²SCAN, LAK and HSE06, and η here in r²SCAN", "rows": ["Zn 62 (3 O and 1 H, was 4 O) 1.67 23.6 17.3 17.7 18.1 0.61", "Zn 55 (4 O) 2.87 -12.7 -11.7 -11.9 -12.2 0.69", "O 86 (GaZn3) 2.88 -2.47 -2.51 -2.37 -2.63 0.72", "O 111 (In2Zn2) 2.96 2.13 2.29 2.14 2.42 0.80", "O 105 (InGaZn) 3.03 4.23 4.11 3.73 4.35 0.40", "O 153 (InGaZn) 3.04 -3.14 -2.82 -2.60 -3.04 0.89", "O 110 (In3Zn) 3.08 3.35 -2.38 -2.23 -2.54 0.52", "O 92 (InGaZn2, was In2Zn2) 3.16 -3.02 2.98 2.82 3.12 0.36", "O 116 (Ga2Zn) 3.17 3.56 4.32 4.01 4.49 0.50", "Zn 52 (4 O) 3.28 14.8 15.8 16.2 16.4 0.83", "O 90 (GaZn3) 3.39 -2.97 3.39 3.18 3.49 0.78", "In 12 (5 O) 3.54 322 -340 -337 -365 0.87", "O 73 (InGaZn2) 3.59 -3.02 -2.90 -2.75 -3.07 0.52", "Ga 26 (4 O) 3.59 -13.7 -12.2 -12.1 -13.0 0.73", "Ga 24 (4 O) 3.72 13.5 15.4 15.4 16.0 0.39", "O 98 (In2Zn) 3.79 5.26 -4.69 -4.41 -5.00 0.89", "Zn 64 (4 O) 3.81 -24.5 19.8 20.1 20.3 0.93", "O 126 (InZn3) 3.85 -2.79 -2.94 -2.87 -2.96 0.61", "Ga 31 (4 O) 3.93 18.5 17.7 17.7 18.6 0.87"]}, "run_times": ["r²SCAN ground state, with core levels and field gradients, in VASP, 2 runs (162 atoms): 599 to 636 s each on 16 vCPUs (AMD EPYC, Intel Xeon).", "LAK ground state, with core levels and field gradients, in VASP (162 atoms): 479 s on 16 vCPUs (AMD EPYC).", "HSE06 ground state, with core levels and field gradients, in VASP (162 atoms): 4,356 s on 16 vCPUs (AMD EPYC)."]}